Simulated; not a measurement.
{"material": "amorphous BScO₃ on GaN", "family": "amorphous insulators on GaN and silicon carbide", "design": {"channel": "GaN", "host": "B", "guest": "Sc", "share": 0.5, "nitrogen": 0}, "what": "one cell of amorphous BScO₃", "formula": "Sc24B24O72", "method": "Quenched from the melt with the learned potential PET-MAD, which also gave the vibrations, and relaxed with its cell in r²SCAN (our DFT code). The gap with vibrations is from one snapshot, so its difference from the gap at rest is noisy. A gap is at Γ. It passes over one filled level for every 20 anions, and up to as many empty ones that are spread over fewer than ten atoms. The optical permittivity is from r²SCAN in VASP.", "check_against_measurements": {"summary": "Barriers for holes were compared with 18 photoemission values from three groups, mostly of simple oxides on GaN. A change of insulator within one group's values was 0.63 eV off, against 1.03 eV for predicting no change, but among the metal oxides alone it was hardly better than predicting no change. Barriers for electrons failed the same check (1.6 eV off, no better than no change), and oxynitrides, the interface's own dipole and the other properties are unchecked.", "properties": {"barrier for holes": {"bar": "missed, with an error in a change of 0.63 eV, where 0.5 was allowed and predicting no change gives 1.03", "least_change_taken_as_resolved": "0.65 eV"}}, "failed": {"barrier for electrons": "an error in a change of 1.63 eV, against a bar of 0.50 and 1.60 for predicting no change"}}, "known_limit": "Against 12 measured cases on GaN and SiC, ten of this method's conduction edges were within about 0.8 eV, as often high as low. MgO's was about 3 eV too low, and that of an oxide of Al and Ti 1.5 eV too high. So a change in the barrier for electrons between insulators was no better than predicting none.", "caveats": ["By our own rule, a cell is partly crystallised if its cations' strongest Bragg peak is over half a perfect crystal's. Glassy ones have 0.15 to 0.4 of it, and some lie between.", "The hybrid's gaps of these glasses can miss those of real films by about 2 eV either way. Silica's is 9.9 eV against a measured 8.9 (Afanas'ev and Stesmans, 2000), and MgO's barriers on GaN are 2.3 eV for holes and 0.1 for electrons, against a measured 1.2 and 2.8 (Supardan and colleagues, 2019)."], "quench_ps": 14.1, "partly_crystallised": false, "density_g_cm3": 2.603, "optical_permittivity_zz": 2.883, "gap_ev": {"r2scan": 4.684, "hse06": 5.972, "dielectric_dependent_pbe0": 7.734, "dielectric_dependent_pbe0_with_vibrations": 7.443}, "cations": {"B": {"anions_around": 3.042, "median_bond_angstrom": 1.376}, "Sc": {"anions_around": 6.042, "median_bond_angstrom": 2.133}}, "largest_force_left_ev_angstrom": 0.046, "structure_from_learned_potential": {"lattice_angstrom": [[11.863, 0.0, 0.0], [0.0, 11.863, 0.0], [0.0, 0.0, 11.863]], "sites_fractional": [["O", 0.7152, 0.3835, 0.9801], ["O", 0.5167, 0.8153, 0.4798], ["O", 0.4653, 0.5975, 0.8401], ["O", 0.9704, 0.2995, 0.9843], ["O", 0.9321, 0.0268, 0.3815], ["O", 0.9548, 0.4357, 0.3278], ["O", 0.0813, 0.8034, 0.4611], ["Sc", 0.3943, 0.9357, 0.4385], ["Sc", 0.0137, 0.2596, 0.8278], ["O", 0.1344, 0.0234, 0.4816], ["O", 0.6467, 0.7791, 0.6218], ["O", 0.7671, 0.9614, 0.4841], ["O", 0.4068, 0.9318, 0.2441], ["O", 0.258, 0.86, 0.3383], ["B", 0.2224, 0.0855, 0.5529], ["O", 0.2233, 0.6199, 0.2702], ["Sc", 0.4578, 0.1972, 0.4764], ["B", 0.445, 0.0014, 0.1585], ["Sc", 0.8208, 0.46, 0.8339], ["Sc", 0.2893, 0.3203, 0.6184], ["O", 0.4256, 0.2216, 0.6516], ["Sc", 0.47, 0.1177, 0.7712], ["Sc", 0.1566, 0.0116, 0.8592], ["B", 0.6414, 0.3776, 0.4438], ["Sc", 0.6074, 0.662, 0.7486], ["Sc", 0.3617, 0.4494, 0.8384], ["B", 0.6703, 0.0535, 0.9245], ["O", 0.7117, 0.9674, 0.9815], ["O", 0.7935, 0.1919, 0.2725], ["B", 0.2411, 0.6383, 0.9363], ["B", 0.1035, 0.4652, 0.7641], ["B", 0.8268, 0.7169, 0.8721], ["O", 0.6347, 0.2317, 0.7685], ["O", 0.7154, 0.7184, 0.8599], ["Sc", 0.0815, 0.9199, 0.3478], ["Sc", 0.9449, 0.1299, 0.2379], ["B", 0.5626, 0.7363, 0.5525], ["O", 0.6921, 0.4732, 0.1661], ["O", 0.3634, 0.2593, 0.8873], ["O", 0.1628, 0.6002, 0.561], ["Sc", 0.2227, 0.712, 0.4495], ["O", 0.2649, 0.8177, 0.1413], ["B", 0.0404, 0.004, 0.0964], ["O", 0.148, 0.8649, 0.7847], ["O", 0.1171, 0.5821, 0.757], ["B", 0.9725, 0.0796, 0.7063], ["O", 0.3252, 0.0834, 0.4882], ["O", 0.1386, 0.6804, 0.9754], ["O", 0.5876, 0.334, 0.5352], ["Sc", 0.5665, 0.2811, 0.9567], ["B", 0.3274, 0.5762, 0.2976], ["O", 0.7591, 0.1041, 0.8541], ["B", 0.9448, 0.7161, 0.2329], ["B", 0.4105, 0.6965, 0.833], ["O", 0.0373, 0.7288, 0.6633], ["O", 0.1765, 0.1997, 0.5659], ["O", 0.738, 0.3343, 0.3988], ["O", 0.827, 0.2859, 0.7988], ["Sc", 0.8744, 0.9776, 0.9376], ["O", 0.5307, 0.0434, 0.4521], ["O", 0.291, 0.8324, 0.5635], ["B", 0.9481, 0.3418, 0.0833], ["Sc", 0.618, 0.9415, 0.5545], ["O", 0.5305, 0.6287, 0.576], ["O", 0.1942, 0.3959, 0.7522], ["O", 0.5003, 0.0967, 0.1861], ["O", 0.5895, 0.4679, 0.3919], ["B", 0.832, 0.0403, 0.4441], ["B", 0.3599, 0.0288, 0.9778], ["O", 0.0168, 0.2449, 0.3637], ["O", 0.6939, 0.4997, 0.7358], ["O", 0.8511, 0.6983, 0.2942], ["O", 0.2967, 0.1198, 0.0141], ["O", 0.9272, 0.0419, 0.0883], ["Sc", 0.5721, 0.3818, 0.7034], ["O", 0.4112, 0.4478, 0.6687], ["O", 0.8918, 0.62, 0.8633], ["B", 0.7793, 0.2268, 0.3793], ["O", 0.5675, 0.1059, 0.9259], ["Sc", 0.1406, 0.7008, 0.1461], ["O", 0.5052, 0.2583, 0.3098], ["O", 0.1703, 0.192, 0.8784], ["Sc", 0.1075, 0.8884, 0.6084], ["O", 0.3599, 0.6042, 0.4073], ["O", 0.491, 0.986, 0.6769], ["O", 0.3051, 0.7169, 0.8767], ["Sc", 0.8526, 0.5376, 0.2479], ["O", 0.0881, 0.0266, 0.1992], ["Sc", 0.0216, 0.1511, 0.5077], ["O", 0.9854, 0.0652, 0.8231], ["O", 0.9982, 0.2984, 0.1809], ["B", 0.7502, 0.4245, 0.0799], ["O", 0.5181, 0.3973, 0.8626], ["Sc", 0.3475, 0.8928, 0.7133], ["O", 0.422, 0.9682, 0.0508], ["O", 0.8948, 0.8145, 0.8883], ["O", 0.0823, 0.9565, 0.0015], ["O", 0.9973, 0.4249, 0.7827], ["O", 0.8684, 0.4277, 0.1015], ["O", 0.9706, 0.9973, 0.6294], ["O", 0.9786, 0.6246, 0.1655], ["B", 0.7437, 0.2101, 0.8018], ["B", 0.3063, 0.8648, 0.2318], ["Sc", 0.5337, 0.4246, 0.2358], ["B", 0.5095, 0.2092, 0.2066], ["O", 0.3978, 0.5144, 0.2316], ["B", 0.1042, 0.6366, 0.649], ["O", 0.3468, 0.0038, 0.8641], ["O", 0.5254, 0.2871, 0.1202], ["Sc", 0.4457, 0.4935, 0.5019], ["O", 0.0208, 0.8044, 0.2285], ["O", 0.9766, 0.1896, 0.6708], ["O", 0.8117, 0.1579, 0.47], ["Sc", 0.0437, 0.7329, 0.8382], ["B", 0.2751, 0.1983, 0.9257], ["O", 0.4618, 0.7789, 0.7721], ["O", 0.226, 0.0261, 0.6637], ["B", 0.9918, 0.3357, 0.2976], ["O", 0.358, 0.3491, 0.4722], ["O", 0.2709, 0.5312, 0.9519]]}, "structure_after_r2scan": {"lattice_angstrom": [[11.36, -0.164, -0.196], [-0.164, 11.657, 0.366], [-0.196, 0.366, 12.012]], "sites_fractional": [["O", 0.6986, 0.3863, 0.9862], ["O", 0.528, 0.8294, 0.4896], ["O", 0.4792, 0.5645, 0.8606], ["O", 0.9516, 0.3383, 0.9722], ["O", 0.9226, 0.0414, 0.3565], ["O", 0.9765, 0.4492, 0.3147], ["O", 0.0679, 0.8092, 0.4642], ["Sc", 0.3945, 0.9447, 0.4538], ["Sc", 0.9975, 0.2387, 0.8392], ["O", 0.1213, 0.0315, 0.4853], ["O", 0.6574, 0.7899, 0.6417], ["O", 0.7657, 0.9705, 0.4712], ["O", 0.4034, 0.9694, 0.2492], ["O", 0.256, 0.8771, 0.3458], ["B", 0.2173, 0.09, 0.5572], ["O", 0.1995, 0.645, 0.2801], ["Sc", 0.4572, 0.2087, 0.4716], ["B", 0.456, 0.0217, 0.158], ["Sc", 0.8245, 0.4363, 0.8469], ["Sc", 0.2899, 0.3334, 0.6075], ["O", 0.426, 0.2258, 0.6444], ["Sc", 0.484, 0.1132, 0.7611], ["Sc", 0.1644, 0.9975, 0.8706], ["B", 0.6465, 0.397, 0.4227], ["Sc", 0.6107, 0.6405, 0.7498], ["Sc", 0.3664, 0.4222, 0.843], ["B", 0.6806, 0.0342, 0.9244], ["O", 0.7218, 0.9573, 0.9998], ["O", 0.7944, 0.2208, 0.2449], ["B", 0.2531, 0.6062, 0.9639], ["B", 0.1096, 0.4464, 0.7628], ["B", 0.834, 0.6925, 0.8793], ["O", 0.6498, 0.1814, 0.7054], ["O", 0.7175, 0.6902, 0.8712], ["Sc", 0.0709, 0.9327, 0.3489], ["Sc", 0.9507, 0.1507, 0.2155], ["B", 0.5794, 0.7485, 0.5623], ["O", 0.6768, 0.4966, 0.1531], ["O", 0.3521, 0.2621, 0.9489], ["O", 0.1573, 0.5919, 0.5666], ["Sc", 0.2096, 0.7156, 0.4529], ["O", 0.2604, 0.8447, 0.1509], ["B", 0.0417, 0.0138, 0.0907], ["O", 0.1674, 0.8499, 0.7996], ["O", 0.1256, 0.5662, 0.7628], ["B", 0.9673, 0.069, 0.7046], ["O", 0.3204, 0.0915, 0.4916], ["O", 0.1476, 0.6535, 0.9948], ["O", 0.6003, 0.3453, 0.5159], ["Sc", 0.5556, 0.262, 0.9815], ["B", 0.3115, 0.6032, 0.2984], ["O", 0.757, 0.0549, 0.8301], ["B", 0.926, 0.728, 0.2383], ["B", 0.4241, 0.6674, 0.8604], ["O", 0.0429, 0.7214, 0.6718], ["O", 0.1718, 0.2061, 0.5667], ["O", 0.7434, 0.3612, 0.3683], ["O", 0.8102, 0.2545, 0.8184], ["Sc", 0.8841, 0.9544, 0.9402], ["O", 0.5351, 0.0589, 0.4603], ["O", 0.2859, 0.8313, 0.5704], ["B", 0.9453, 0.3698, 0.0753], ["Sc", 0.6299, 0.957, 0.5683], ["O", 0.5533, 0.634, 0.5746], ["O", 0.2062, 0.3822, 0.7514], ["O", 0.5076, 0.1297, 0.1594], ["O", 0.5904, 0.4919, 0.3755], ["B", 0.8238, 0.0535, 0.4196], ["B", 0.3739, 0.0083, 0.981], ["O", 0.0304, 0.251, 0.3467], ["O", 0.6946, 0.4797, 0.7408], ["O", 0.8409, 0.693, 0.3091], ["O", 0.2838, 0.0763, 0.0157], ["O", 0.9401, 0.0758, 0.0597], ["Sc", 0.5798, 0.3571, 0.6862], ["O", 0.4245, 0.4501, 0.6634], ["O", 0.9019, 0.5965, 0.8688], ["B", 0.7798, 0.2495, 0.3495], ["O", 0.5868, 0.1059, 0.9204], ["Sc", 0.1241, 0.7277, 0.1439], ["O", 0.4974, 0.2701, 0.3074], ["O", 0.1584, 0.1832, 0.8989], ["Sc", 0.1009, 0.8864, 0.6101], ["O", 0.3572, 0.6233, 0.405], ["O", 0.4868, 0.9774, 0.6765], ["O", 0.3356, 0.6909, 0.9296], ["Sc", 0.8399, 0.5374, 0.2544], ["O", 0.0903, 0.0368, 0.1926], ["Sc", 0.0135, 0.1631, 0.5039], ["O", 0.9909, 0.0465, 0.8202], ["O", 0.0145, 0.3234, 0.1647], ["B", 0.7363, 0.4404, 0.0774], ["O", 0.5165, 0.3191, 0.835], ["Sc", 0.3471, 0.8773, 0.7232], ["O", 0.4537, 0.9688, 0.0584], ["O", 0.9062, 0.792, 0.8927], ["O", 0.0693, 0.9361, 0.0134], ["O", 0.9984, 0.4016, 0.7689], ["O", 0.8589, 0.4442, 0.1043], ["O", 0.9584, 0.9883, 0.6314], ["O", 0.9524, 0.6505, 0.159], ["B", 0.7409, 0.1689, 0.7799], ["B", 0.3026, 0.8921, 0.2404], ["Sc", 0.5142, 0.459, 0.2247], ["B", 0.4991, 0.2372, 0.2033], ["O", 0.3753, 0.5507, 0.2242], ["B", 0.1067, 0.6274, 0.6559], ["O", 0.3649, 0.9925, 0.8687], ["O", 0.501, 0.3264, 0.1221], ["Sc", 0.4561, 0.5104, 0.4967], ["O", 0.0023, 0.8222, 0.2352], ["O", 0.9632, 0.1833, 0.6722], ["O", 0.8056, 0.1734, 0.441], ["Sc", 0.0564, 0.7086, 0.8468], ["B", 0.2643, 0.1848, 0.956], ["O", 0.4572, 0.7481, 0.7798], ["O", 0.2225, 0.0241, 0.6671], ["B", 0.0109, 0.3502, 0.2828], ["O", 0.3583, 0.3681, 0.4635], ["O", 0.2682, 0.4948, 0.9531]]}, "run_times": ["r²SCAN and HSE06 on the channel's crystal in our DFT code (4 atoms): 11 s on 16 vCPUs (Intel Xeon).", "melt, quench and vibrations of the glass with PET-MAD, 6 runs (120 atoms): 2,685 to 4,186 s each on 4 vCPUs (AMD EPYC).", "r²SCAN relaxation of the glass in our DFT code, 6 runs (120 atoms): 204 to 570 s each on 16 vCPUs (AMD EPYC, Intel Xeon).", "levels of the glass in our DFT code, once with HSE06 and twice with dielectric-dependent PBE0, 6 runs (120 atoms): 371 to 1,030 s each on 16 vCPUs (AMD EPYC, Intel Xeon).", "melt and quench of the insulator on the channel with PET-MAD, 10 runs (302 atoms): 877 to 1,706 s each on 16 vCPUs (AMD EPYC, Intel Xeon).", "r²SCAN relaxation of the stack in our DFT code, 10 runs (392 atoms): 403 to 826 s each on 16 vCPUs (AMD EPYC, Intel Xeon)."]}